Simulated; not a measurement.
{"formula": "Ti6CN3", "space_group": "P2_1/m", "property": "relaxed structure and formation energy", "method": {"name": "r²SCAN", "program": "dft", "known_error": "On compounds other than oxides and halides in our tests, it missed measured formation enthalpies by 0.06 eV per atom and volumes by 1.6% on average. Its competing phases and elements may have used any of our builds. Put on one zero, their energies agreed within 0.13 meV per atom in nine of ten, but about one magnetic run in fifty ended in another state."}, "notes": ["A learned potential took the relaxation's first steps, and DFT finished it. No distortion of lower symmetry was looked for, except any that an order of spins or orbitals brings, so the crystal may be unstable against one.", "The hull is built from a list of measured and predicted phases of these elements, in the same method. Most of those were relaxed by a learned potential and then loosely by DFT, which in a few left the potential's cell as it was.", "In our tests the cohesive energies of 22 transition metals missed by 0.4 eV per atom on average, and a compound carries its elements' errors in proportion.", "The states at the Fermi level are averaged over about 0.1 eV.", "A label such as Ti1 counts that element's sites, in the structure's order.", "The formation energy is relative to ω-Ti (lower in r²SCAN than its usual form), graphite and N₂ molecules.", "Our list of phases has no other structure of this formula, so none was compared."], "structure": {"cell": {"a": 8.859, "b": 2.979, "c": 9.368, "beta": 115.7}, "sites": [["Ti", "2e", 0.049, 0.25, 0.4064], ["Ti", "2e", 0.246, 0.25, 0.7584], ["Ti", "2e", 0.408, 0.25, 0.5716], ["Ti", "2e", 0.4338, 0.25, 0.1081], ["Ti", "2e", 0.764, 0.25, 0.7353], ["Ti", "2e", 0.8938, 0.25, 0.0689], ["C", "2e", 0.797, 0.25, 0.4272], ["N", "2e", 0.0175, 0.25, 0.7701], ["N", "2e", 0.415, 0.25, 0.3409], ["N", "2e", 0.6555, 0.25, 0.0684]], "relaxed_in": "r²SCAN", "before_relaxation": {"source": "a calculated one from the Alexandria database", "space_group": "P2_1/m", "cell": {"a": 8.891, "b": 2.994, "c": 9.369, "beta": 115.41}, "sites": [["Ti", "2e", 0.0485, 0.25, 0.406], ["Ti", "2e", 0.2455, 0.25, 0.758], ["Ti", "2e", 0.4079, 0.25, 0.5712], ["Ti", "2e", 0.4344, 0.25, 0.1074], ["Ti", "2e", 0.764, 0.25, 0.7347], ["Ti", "2e", 0.8936, 0.25, 0.0685], ["C", "2e", 0.7957, 0.25, 0.4289], ["N", "2e", 0.0168, 0.25, 0.7703], ["N", "2e", 0.4144, 0.25, 0.3399], ["N", "2e", 0.6554, 0.25, 0.0682]]}}, "values": {"formation_energy_eV_per_atom": -1.393, "energy_above_hull_meV_per_atom": 108, "cohesive_energy_eV_per_atom": 6.4, "band_gap_eV": 0.0, "states_at_fermi_level_per_eV_per_atom": 0.4, "unenhanced_sommerfeld_coefficient_mJ_per_K2_per_mol_of_atoms": 0.95, "density_g_per_cm3": 5.09, "volume_Å3_per_atom": 11.14, "magnetic_order": "none", "dimensions_of_bonding": 3, "is_polar": false, "nearest_neighbours_Å": {"Ti–N": 2.02, "Ti–C": 2.16}, "neighbours": {"Ti1": "2 N at 2.11 Å, 3 C (2 at 2.16 and 1 at 2.32 Å) and 11 Ti at 2.71 to 2.99 Å", "Ti2 and Ti3": "3 N at 2.06 to 2.19 Å, 2 C at 2.19 to 2.35 Å and 11 Ti at 2.70 to 3.09 Å", "Ti4": "4 N (2 at 2.11, 1 at 2.15 and 1 at 2.26 Å) and 13 Ti at 2.96 to 3.12 Å", "Ti5": "3 N (2 at 2.06 and 1 at 2.12 Å) and 12 Ti at 2.82 to 3.15 Å", "Ti6": "3 N (2 at 2.02 and 1 at 2.11 Å) and 12 Ti at 2.82 to 3.15 Å", "C": "7 Ti at 2.16 to 2.35 Å", "N1": "6 Ti at 2.02 to 2.12 Å", "N2 and N3": "6 Ti at 2.06 to 2.26 Å"}, "lowest_mixture_of_other_formulas": [{"formula": "Ti2N", "space_group": "P4_2/mnm", "share_of_atoms": 0.45, "formation_energy_eV_per_atom": -1.458, "structure_is_from": "the Materials Project"}, {"formula": "Ti6C3N2", "space_group": "C2/m", "share_of_atoms": 0.367, "formation_energy_eV_per_atom": -1.376, "structure_is_by_analogy": true}, {"formula": "Ti6N5", "space_group": "C2/m", "share_of_atoms": 0.183, "formation_energy_eV_per_atom": -1.854, "structure_is_from": "Alexandria"}], "energy_above_that_mixture_meV_per_atom": 108}, "notes_on_the_results": {"notes": ["Through its 0 to 3 C and 2 to 4 N, each Ti shares edges with 1 to 9 Ti, and corners with 9 to 14 Ti (Ti–N/C–Ti 88 to 178°).", "No lower state came from starting with parallel or opposed spins."]}, "run_times": {"relaxation_and_ground_state": ["The learned potential PET-MAD, first guess at the structure, which DFT may not use (20 atoms): 22 s on 4 vCPUs (Intel Xeon).", "r²SCAN single point, 11 runs: from 26 s to 1.9 min (both of those: 20 atoms, 144 k-points, spin-polarised, light settings) on 4 vCPUs, summing to 8.9 min.", "r²SCAN single point (40 atoms, 80 k-points, spin-polarised, light settings): 4 s on one H100 GPU.", "r²SCAN single point (20 atoms, 160 k-points, light settings): 10 s on 16 vCPUs (AMD EPYC).", "r²SCAN relaxation (20 atoms, 192 k-points, 7 steps): 14 s on 16 vCPUs (AMD EPYC).", "r²SCAN single point with band energies (20 atoms, 210 k-points, bands at 294 k-points): 33 s on 16 vCPUs (Intel Xeon).", "Together these used 52 vCPU-minutes and 4 s of an H100."]}}